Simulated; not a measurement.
{"material": "amorphous Al₇₅Te₂₅ oxide", "nominal_atomic_percent": {"Al": 28.57, "O": 61.9, "Te": 9.52}, "how_its_cells_were_made": "The learned potential PET-MAD-S 1.6 cooled 6 melts of about 98 atoms (starting temperature 3100 to 3800 K) at 69 to 83 K/ps, with its pressure corrected to DFT's, to 45% of their starting temperature, and then to 300 K in a few ps. VASP, in r²SCAN+rVV10 without spin, then relaxed each glass's atoms and volume at 0 K. Springs kept the hot anions from pairing. So fast a quench leaves more disorder than a real glass has, and the composition may really crystallise or unmix.", "cell": "Number 5 of 6. One cell's values scatter about the glass's.", "atoms_in_the_cell": {"Al": 28, "O": 62, "Te": 10}, "structure": {"method": "A learned potential's quench, last relaxed in r²SCAN+rVV10 by our DFT code.", "cubic_cell_side_angstrom": 10.75, "positions_angstrom": {"Al": [[9.14, 1.2, 6.38], [10.43, 6.8, 4.86], [8.3, 3.47, 8.26], [9.69, 4.46, 6.2], [6.14, 0.68, 5.63], [7.56, 8.77, 4.06], [4.9, 10.72, 10.38], [2.05, 4.69, 5.2], [8.58, 6.57, 0.7], [9.95, 0.93, 9.28], [7.95, 5.07, 3.71], [5.33, 2.39, 8.44], [10.33, 5.5, 9.36], [1.76, 6.31, 2.43], [7.2, 10.49, 8.34], [5.95, 3.18, 5.14], [5.72, 8.62, 6.75], [6.15, 6.64, 1.68], [0.26, 0.44, 3.88], [5.9, 7.74, 9.57], [10.0, 8.41, 2.71], [4.55, 5.2, 3.6], [8.09, 6.97, 6.42], [7.99, 0.76, 3.6], [2.77, 7.35, 6.35], [3.36, 10.58, 5.87], [1.75, 8.97, 4.25], [3.27, 8.43, 0.39]], "O": [[4.99, 6.18, 9.33], [9.37, 8.19, 1.02], [1.01, 1.37, 9.57], [2.53, 7.97, 2.94], [6.41, 4.77, 4.53], [9.21, 3.86, 3.41], [4.57, 7.36, 7.06], [4.6, 7.64, 1.46], [2.62, 0.43, 7.34], [3.19, 8.87, 5.41], [5.09, 10.2, 6.44], [1.4, 4.69, 1.43], [8.88, 2.31, 9.38], [1.22, 4.84, 9.39], [7.61, 0.4, 6.77], [8.66, 9.93, 2.65], [6.93, 1.95, 4.44], [5.57, 2.2, 6.56], [8.35, 1.68, 2.09], [8.72, 5.71, 5.27], [4.42, 3.48, 4.24], [9.15, 8.01, 4.21], [0.32, 1.86, 2.82], [10.33, 7.26, 9.35], [0.12, 6.79, 2.98], [5.21, 5.17, 1.98], [8.83, 2.96, 6.5], [6.54, 8.04, 2.83], [10.01, 0.26, 0.39], [1.12, 7.7, 5.31], [6.58, 3.77, 8.27], [6.62, 8.79, 8.3], [2.11, 2.92, 5.3], [1.85, 7.65, 7.86], [5.95, 0.66, 0.92], [7.02, 6.27, 7.6], [5.87, 0.69, 8.98], [1.77, 9.29, 10.41], [4.21, 0.89, 4.65], [7.0, 8.1, 5.65], [2.36, 6.79, 0.57], [6.84, 10.34, 4.32], [9.48, 0.74, 4.7], [0.34, 5.11, 5.4], [9.33, 5.24, 10.72], [3.98, 2.37, 1.86], [0.46, 9.6, 3.1], [9.51, 4.82, 7.94], [6.98, 7.16, 0.11], [3.56, 2.86, 8.27], [7.83, 5.95, 2.2], [8.69, 10.25, 9.24], [4.68, 6.87, 4.21], [2.96, 5.61, 6.31], [3.51, 9.99, 1.33], [2.66, 5.25, 3.6], [10.36, 0.79, 7.52], [5.19, 3.0, 10.23], [9.76, 7.46, 6.76], [3.42, 0.83, 10.07], [1.74, 0.04, 4.77], [4.69, 8.94, 10.04]], "Te": [[4.52, 8.45, 3.21], [5.27, 5.51, 7.6], [0.18, 8.43, 8.04], [8.46, 9.99, 0.64], [2.54, 4.94, 10.72], [1.89, 2.05, 7.88], [5.74, 2.57, 1.17], [2.04, 0.26, 0.44], [9.79, 2.88, 1.9], [3.08, 2.15, 3.75]]}}, "density": {"method": "The volume that VASP's r²SCAN+rVV10 gave after the learned potential's quench.", "known_error": "It was 4% from the measured density (root mean square) in 45 oxide glasses and dense films.", "g_per_cm3": 4.04}, "thermal_conductivity": {"method": "Calculated by the harmonic theory of Allen and Feldman, in r²SCAN+rVV10 without spin, by our plane-wave PAW DFT code. That relaxed the cell's atoms again at its volume, to 0.003 eV/Å, and found its force constants by perturbation theory, at 500 eV and Γ. They were interpolated to 4×4×4 wavevectors, with the long-ranged forces of the Born charges. A mode's diffusivity sums its couplings to the others by the heat flux, and we gave that sum's delta function a Gaussian's standard deviation of 1.4 meV, which is four spacings of the lower half of the modes. The modes have Bose–Einstein statistics, and the structure is frozen at every temperature. Anharmonicity, the long free paths of sound waves, any electrons' heat and a film's interfaces are left out.", "known_error": "It usually reads low, and it failed its check on films. For about 55 bulk oxide glasses at room temperature, it gave a median 0.8 of the measured value, and 0.65 to 1.1 for eight in ten. About a quarter of those were measured as diffusivities, which we multiplied by our own heat capacities. For 19 oxide and nitride films the median was 0.8 too, but that range was 0.5 to 1.6, and it predicted the changes between one laboratory's films no better than assuming none. In–Zn and In–Ga–Zn oxides read 0.45 to 0.75, and no oxide of Hf or Zr could be checked. Other temperatures are nearly unchecked, and the cold values can be much lower still, as Si₃N₄'s was at 100 K.", "cautions": ["Some of these results are doubtful; see the notes after them."], "at_300_k_w_per_m_k": 0.891, "along_x_y_and_z_at_300_k_w_per_m_k": [0.95, 0.831, 0.892], "by_temperature_w_per_m_k": {"100 K": 0.378, "150 K": 0.563, "200 K": 0.705, "250 K": 0.812, "300 K": 0.891, "400 K": 0.994, "500 K": 1.05, "600 K": 1.09}, "notes_on_the_results": {"cautions": ["In this cell, some interpolated modes away from Γ are imaginary, and are left out."]}}, "dielectric_response": {"method": "Perturbation theory in r²SCAN+rVV10 by our DFT code, on a shifted 2×2×2 mesh, with the ions' part from the harmonic modes at Γ. One soft mode can dominate that part in a cell.", "known_error": "These weren't themselves checked against measurements. In 356 oxide cells both constants were a median 2% above those of a method in VASP, whose static constant erred by about 25% against measured oxides. That one was 1.6 to 1.8 times too high for five of nine films with much La or Zr, and only 0.4 to 0.6 of the four highest measured constants, those of Nb₂O₅, SrTa₂O₆, LaLuO₃ and a bismuth borate.", "electronic_dielectric_constant": 3.32, "static_dielectric_constant": 11.3, "mean_born_charges_e": {"Al": 2.87, "O": -1.9, "Te": 3.77}}, "run_times": ["r²SCAN+rVV10 relaxation, perturbation theory with a field and Allen–Feldman sums in our DFT code (100 atoms): 390 s on 16 vCPUs (AMD EPYC)."]}